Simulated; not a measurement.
{"formula": "BaP3", "space_group": "C2/m", "property": "Seebeck coefficient against doping and temperature", "of": {"carriers": "holes"}, "method": {"name": "Boltzmann equation at a constant relaxation time, on r²SCAN's bands with spin–orbit coupling and without rVV10", "program": "The DFT code and BoltzTraP2 26.3.1", "known_error": "In our tests on 18 doped crystals with gaps under 1 eV in r²SCAN, it missed 76 measured coefficients by 24 μV/K in the median, and nine in ten by under 100."}, "notes": ["BoltzTraP2 interpolated the bands from 533 k-points that symmetry leaves distinct, and misses further points near the edges by about 1 meV.", "Each mass is that of one parabolic band with as many holes and the same conductivity or Seebeck coefficient. Those are of the holes alone, and count the undoped crystal's own among them.", "The values without an axis are for grains of all orientations side by side. In so low a symmetry the axes are the conductivity's principal ones, which are found anew at each doping and temperature.", "While one sign of carrier conducts, the coefficient depends on how the relaxation time changes with energy, and not on its length. The second set of values has scattering in proportion to the density of states, which in doped crystals missed measurements by more, nearly always falling short, and sometimes had the wrong sign.", "The highest power factor is sought among the dopings of 10¹⁷ to 10²¹ per cm³ that give the coefficient the carriers' own sign, and leave the Fermi level within 0.5 eV of the gap.", "Doping only moves the Fermi level in the static crystal's bands, which is crude at 10²¹ per cm³. Phonon drag and polarons are left out, and whether the crystal can be so doped or so heated isn't calculated."], "caution": "Some of these results are doubtful; see the notes after them.", "structure": {"cell": {"a": 11.673, "b": 7.664, "c": 4.764, "beta": 112.63}, "sites": [["Ba", "4i", 0.1729, 0, 0.3139], ["P", "4i", 0.4079, 0, 0.0194], ["P", "8j", 0.0839, 0.2669, 0.7095]], "relaxed_in": "r²SCAN+rVV10", "starting_structure": "a calculated one from the Materials Project"}, "values": {"net_doping_per_cm3": [1e+18, 1e+19, 1e+20, 1e+21], "seebeck_coefficient_microvolt_per_K": {"300 K": [592, 396, 214, 94], "600 K": [694, 515, 321, 146], "900 K": [-123, 467, 366, 176]}, "seebeck_coefficient_with_scattering_by_density_of_states_microvolt_per_K": {"300 K": [512, 315, 128, 22], "600 K": [512, 423, 231, 79], "900 K": [-462, 17, 289, 125]}, "seebeck_coefficient_by_axis_microvolt_per_K": {"best conducting": {"300 K": [578, 381, 196, 73], "600 K": [672, 491, 296, 124], "900 K": [-140, 444, 345, 158]}, "second": {"300 K": [625, 429, 251, 122], "600 K": [727, 552, 357, 171], "900 K": [-135, 483, 390, 194]}, "third": {"300 K": [643, 446, 267, 119], "600 K": [739, 558, 362, 172], "900 K": [-44, 513, 395, 198]}}, "conductivity_over_relaxation_time_1e18_per_ohm_m_s": {"300 K": [0.03, 0.29, 2.8, 20], "600 K": [0.021, 0.2, 2.0, 16], "900 K": [0.097, 0.18, 1.6, 14]}, "conductivity_over_relaxation_time_by_axis_1e18_per_ohm_m_s": {"best conducting": {"300 K": [0.065, 0.65, 5.9, 33], "600 K": [0.039, 0.38, 3.6, 26], "900 K": [0.16, 0.29, 2.6, 21]}, "second": {"300 K": [0.015, 0.15, 1.5, 15], "600 K": [0.014, 0.14, 1.4, 14], "900 K": [0.081, 0.14, 1.3, 12]}, "third": {"300 K": [0.0091, 0.091, 0.93, 10], "600 K": [0.0096, 0.095, 0.95, 9.3], "900 K": [0.046, 0.095, 0.87, 8.3]}}, "undoped_seebeck_coefficient_microvolt_per_K": {"600 K": -310, "900 K": -256}, "undoped_seebeck_coefficient_with_scattering_by_density_of_states_microvolt_per_K": {"600 K": -656, "900 K": -466}, "undoped_seebeck_coefficient_by_axis_microvolt_per_K": {"best conducting": {"600 K": -289, "900 K": -268}, "second": {"600 K": -375, "900 K": -265}, "third": {"600 K": -271, "900 K": -196}}, "undoped_conductivity_over_relaxation_time_1e18_per_ohm_m_s": {"600 K": 0.0049, "900 K": 0.11}, "undoped_conductivity_over_relaxation_time_by_axis_1e18_per_ohm_m_s": {"best conducting": {"600 K": 0.0085, "900 K": 0.19}, "second": {"600 K": 0.004, "900 K": 0.093}, "third": {"600 K": 0.0021, "900 K": 0.051}}, "undoped_carriers_of_each_sign_per_cm3": {"600 K": 6.3e+16, "900 K": 1.6e+18}, "fermi_level_below_the_valence_band_top_eV": {"300 K": [-0.11, -0.05, 0.02, 0.12], "600 K": [-0.3, -0.18, -0.06, 0.09], "900 K": [-0.45, -0.33, -0.15, 0.05]}, "conductivity_mass_in_electron_masses": {"300 K": [0.95, 0.96, 1.0, 1.4], "600 K": [1.4, 1.4, 1.4, 1.7], "900 K": [1.8, 1.8, 1.8, 2.0]}, "seebeck_mass_in_electron_masses": {"300 K": [2.2, 2.2, 2.3, 3.3], "600 K": [2.7, 2.8, 2.8, 2.9], "900 K": [2.7, 2.7, 2.7, 2.6]}, "highest_power_factor_over_relaxation_time_1e10_W_per_m_K2_s": {"300 K": 18, "600 K": 36, "900 K": 43}, "doping_at_that_power_factor_per_cm3": {"300 K": 7e+20, "600 K": 8e+20, "900 K": 9e+20}, "seebeck_coefficient_at_that_power_factor_microvolt_per_K": {"300 K": 113, "600 K": 165, "900 K": 182}, "gap_of_these_bands_eV": 0.78}, "ground_state": {"method": "r²SCAN+rVV10", "program": "dft", "energy_above_hull_meV_per_atom": 0, "magnetic_order": "none"}, "notes_on_the_results": {"notes": ["The undoped crystal's own electrons and holes change the coefficient by 10 μV/K or more up to 10¹⁸ per cm³ at 600 K and up to 10¹⁹ at 900 K, and the second set's often at heavier doping and lower temperature too. Those values, of which some even have their sign reversed, hang on the gap, and on giving electrons and holes the same relaxation time. r²SCAN usually makes a gap too narrow. HSE06 gives these bands a gap of 1.16 eV.", "The bands have a gap of 0.78 eV, against a gap of 0.79 eV without spin–orbit coupling.", "Within 0.3 eV of their top, the valence bands have maxima at a point near k = (0.23, 0, 0.4) (2 valleys), at a point near k = (0.68, 0.32, −0.39) (4 valleys, 0.07 eV lower), at Γ (one valley, 0.10 eV lower) and at a point near k = (0.03, 0, −0.2) (2 valleys, 0.27 eV lower). Here k is in the reciprocal axes of the conventional cell. Valleys with a barrier of under 15 meV between them count as one.", "The undoped values hang on the gap, and the coefficient above all on the assumption that electrons and holes have the same relaxation time. At 600 K they hold only for a perfect crystal, since a real one's defects can outnumber so few carriers. At 300 K the gap is too wide for the sums to give them.", "The remaining notes are on the crystal's structure and ground state.", "At its size, the gap in r²SCAN+rVV10 is typically 20 to 40% too narrow, by our tests, and can be under half the real one."]}, "run_times": {"this_property": ["r²SCAN single point, 2 runs (8 atoms): 3 s (45 k-points) and 5 s (192 k-points) on 4 vCPUs (AMD EPYC).", "r²SCAN single point with band energies (8 atoms, 120 k-points, bands at 188 k-points): 5 s on 16 vCPUs (AMD EPYC).", "r²SCAN single point with band energies, 3 runs (8 atoms, 120 k-points): from 4 s (bands at 17 k-points) to 5 s (bands at 15 k-points) on 4 vCPUs (AMD EPYC), summing to 14 s.", "r²SCAN+SOC single point with band energies, 3 runs (8 atoms, 96 k-points): from 15 s (bands at 57 k-points) to 38 s (bands at 253 k-points) on 16 vCPUs (AMD EPYC), summing to 83 s.", "BoltzTraP2, band interpolation and Boltzmann transport (8 atoms, 6 bands, 533 irreducible k-points): 5 s on 4 vCPUs (AMD EPYC).", "BoltzTraP2, band interpolation and search for valleys (8 atoms, 6 bands, 533 irreducible k-points): 4 s on 4 vCPUs (AMD EPYC).", "Together these used 26 vCPU-minutes."]}}